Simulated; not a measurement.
{"step": "Al(CH3)2* + TaF5* → Al(CH3)2F* + TaF4*", "face": "Al₃Ta(110)", "about": "Part of a network of reactions for the thermal atomic layer deposition of Al3Ta on itself. The slab was cut from the crystal at rev-vdW-DF2's lattice (a = 3.846, c = 8.550 Å), and is 8.1 Å thick, with its lowest 57% of atoms held and Al outermost. In rev-vdW-DF2 it had the lowest surface energy of 23 endings of 9 low-index faces that aren't polar, each in its smallest cell, at chemical potentials midway between those of the film's equilibria with its two neighbouring solids. In rev-vdW-DF2's tests of this slab with Cl, CO and an adatom, a finer k-mesh than the energies' moved an energy of adsorption by up to 0.01 eV (0.7%), a wider cell (where the site was the same) by 0.01 eV (0.6%), and more held layers by 0.04 eV (2.3%), where the percentages are of those energies' mean size.", "method": "Plane-wave PAW DFT in our DFT code. rev-vdW-DF2 made the structures and vibrations, from starts that learned potentials proposed, and r²SCAN+rVV10, optB88-vdW and RPBE are single points on those structures. optB88-vdW is close kin to rev-vdW-DF2, so their agreement shows little, and RPBE has no dispersion, so it binds large fragments too weakly. A star marks what is adsorbed. Each fragment is alone in its cell on a clean face, where a film that grows is crowded and rough. Energies are electronic, with no zero-point energy unless they say so. The slab is Al66Ta18, with its lowest 48 atoms held, in a cell of 1.40 nm² by 25 Å, with a dipole correction. Its k-mesh is 2×2 shifted for structures and 3×3 for energies, which are extrapolated from a Gaussian smearing of 0.2 eV. Each energy had a search for lower electronic states. rev-vdW-DF2's also tested for a magnet, and the other methods have spin only where it found one. Wavenumbers are with the slab held still, so by the reduced mass the stretch of a bond to one of its atoms is too low, by up to about half where that atom is much the lighter. Reactants and products are each at their lowest found, and apart, from runs that aren't among those timed here. For a metal complex that any cycle doses, a whole silane, H2, O2, O3 and N2O, that is only among the forms in which it lands from the gas. Atoms count as bonded within 1.22 times the sum of their covalent radii plus 0.1 Å, and hollows of different stacking aren't told apart.", "search": "The learned potential PET-MAD began 18 scans and 40 guesses with the bonds half made, and refined the lowest, which it also tried at 24 other places. Another learned potential climbed from 32 copies of the lowest tops. DFT tried 1 of the lowest paths, and a lower one may exist. Moves between sites and conformers are taken to be faster than the step. One calculator jumped between all these structures, which is the likely cause of any warning on its trajectory's energy.", "known_errors": ["Against 15 barriers of small molecules on Ru, Rh, Ir and NiAl, derived from measurements (three are those of functionals that match molecular beams, one of them RPBE), the mean absolute error was 0.41 eV (46% of the mean size) in rev-vdW-DF2, 0.50 (55%) in r²SCAN+rVV10, 0.35 (39%) in optB88-vdW and 0.16 (18%) in RPBE. On average rev-vdW-DF2 put the 7 from the gas 0.56 eV (77%) too low, the 5 splittings on the surface 0.29 eV (31%) too low and the 3 recombinations 0.28 eV (22%) too high. In rev-vdW-DF2, 29 differences between them of over 0.2 eV (0.87 on average) were 58% off, and 86% had the right sign. So rev-vdW-DF2 missed our pass mark (0.2 eV and 25%, with differences under 50% off and 85% right in sign). RPBE met it. Trends between faces are barely tested. No measured case had a halogen, a precursor or a large ligand, or was on Mo or a silicide.", "In all 26 whole reactions that were checked against tabulated enthalpies (of metal halides, carbonyls and RuO₄), all four methods put the way from the gaseous precursor to the film too far uphill, by a mean 1.6 to 1.9 eV a molecule (47% to 57% of the mean size). Their spread doesn't show this error, and how it's shared among the steps is unknown.", "A random 162 steps were searched again on PET-MAD alone, about three times as hard and from another seed. In rev-vdW-DF2 its top was over 0.1 eV lower (about 14% of a typical barrier) in 24, and that much higher in 11. Only 10 of the lower ones were converged saddles that lead to the products, and those were at most 0.5 eV lower.", "As a test of the program alone, VASP made r²SCAN+rVV10 single points on the same structures for 1099 steps of smaller fragments without spin. Its barriers differed from our DFT code's by a mean 0.004 eV (0.6% of their mean size), and by at most 0.03."], "outcome": "The top is a saddle that was converged on DFT's forces, with a negative curvature along its mode. DFT relaxations from its two sides gave the structures before and after it. Those could stop at 0.05 eV/Å, so either may be a shelf and no true minimum.", "top_above_the_reactants_eV": {"rev-vdW-DF2": 0.04, "r²SCAN+rVV10": -0.03, "optB88-vdW": 0.06, "RPBE": 0.12, "range": "0.15 eV, of values near zero (0.09 eV without RPBE)"}, "reaction_energy_eV": {"rev-vdW-DF2": -0.76, "r²SCAN+rVV10": -0.8, "optB88-vdW": -0.74, "RPBE": -0.82, "range": "0.08 eV, 10% of their mean size (0.06 eV without RPBE)", "signs": "agree"}, "rates": {"about": "By transition-state theory, at kT/h over the highest in free energy of the top and the two sides, with no tunnelling, diffusion or count of equivalent paths. Where two fragments meet, a constant is per site, and is to be multiplied by both coverages. The adsorbate's atoms vibrate harmonically on a rigid slab, with imaginary modes and those under 50 cm⁻¹ raised to that, which understates the entropy of what is loosely bound.", "°C": [200, 300, 400], "forward": {"rev-vdW-DF2_zero_point_change_to_the_top_eV": -0.01, "rev-vdW-DF2_prefactor_over_the_top_at_300_°C_per_s": "1.7e+12", "log10_rate_constant_per_s": {"rev-vdW-DF2": [11.8, 11.9, 12.0], "r²SCAN+rVV10": [12.6, 12.5, 12.5], "optB88-vdW": [11.7, 11.8, 11.9], "RPBE": [11.0, 11.2, 11.4], "range": [1.6, 1.3, 1.1], "range_without_RPBE": [0.9, 0.7, 0.6]}}, "backward": {"rev-vdW-DF2_zero_point_change_to_the_top_eV": 0.0, "rev-vdW-DF2_prefactor_over_the_top_at_300_°C_per_s": "3.0e+12", "log10_rate_constant_per_s": {"rev-vdW-DF2": [3.8, 5.3, 6.4], "r²SCAN+rVV10": [4.2, 5.6, 6.6], "optB88-vdW": [4.0, 5.4, 6.5], "RPBE": [2.4, 4.1, 5.4], "range": [1.8, 1.5, 1.2], "range_without_RPBE": [0.4, 0.3, 0.2]}}}, "in_rev-vdW-DF2": {"apart": {"Al(CH3)2*": "Al to 4 Al and 1 Ta", "TaF5*": "Ta to 4 Al and 1 Ta; F to 1 Al (×4)", "Al(CH3)2F*": "Al to 2 Al and 1 Ta; C to 1 Al; F to 1 Al", "TaF4*": "Ta to 4 Al and 1 Ta; F to 1 Al (×4)"}, "along_the_path": {"before": {"eV_against_the_top_on_the_structures_mesh": -0.03, "parting_Ta10–F15_Å": 2.23, "forming_Al1–F15_Å": 2.93, "bonded": "Al to 3 Al and 1 Ta; C to 1 Al; Ta to 4 Al and 1 Ta; F to 1 Al (×4)"}, "top": {"eV_against_the_top_on_the_structures_mesh": 0.0, "parting_Ta10–F15_Å": 2.48, "forming_Al1–F15_Å": 2.51, "bonded": "Al to 3 Al and 1 Ta; C to 1 Al; Ta to 4 Al and 1 Ta; F to 1 Al (×4)"}, "after": {"eV_against_the_top_on_the_structures_mesh": -0.45, "parting_Ta10–F15_Å": 3.46, "forming_Al1–F15_Å": 1.84, "bonded": "Al to 3 Al and 1 Ta; C to 1 Al; Ta to 4 Al and 1 Ta; F to 1 Al (×4)"}}, "at_the_top": {"bonds_to_the_slab_Å": {"Al1–Al(s)": [2.64, 2.82, 3.13], "Al1–Ta(s)": [2.73], "C6–Al(s)": [2.21], "Ta10–Ta(s)": [2.71], "Ta10–Al(s)": [2.96, 2.99, 3.04, 3.06], "F11–Al(s)": [1.82], "F12–Al(s)": [1.98], "F14–Al(s)": [1.97], "F15–Al(s)": [1.81]}, "own_bonds_Å": {"Al1–C2": 1.97, "Al1–C6": 2.17, "Ta10–F11": 2.15, "Ta10–F12": 2.03, "Ta10–F13": 1.9, "Ta10–F14": 2.04, "Ta10–F15": 2.48}, "bader_charge_e": -2.44, "bader_charges_e": {"Al1": 1.45, "C2": -0.71, "C6": -0.91, "Ta10": 1.69, "F11": -0.85, "F12": -0.81, "F13": -0.67, "F14": -0.81, "F15": -0.9}, "work_function_eV": {"clean": 4.01, "with_it": 4.03}, "d_band_centre_of_the_bonded_atoms_when_clean_eV": 0.47, "largest_move_of_a_slab_atom_Å": 0.14, "wavenumbers_cm-1": "137i 60 65 84 90 95 99 108 134 161 168 181 197 201 204 218 252 259 286 305 326 368 401 412 426 432 453 532 586 613 627 639 672 1180 1208 1374 1380 1392 1396 2910 2913 2961 2982 2996 3002", "structure_Å": "Al1 0.00 0.00 1.48; C2 0.48 0.97 3.12; H3 1.35 1.62 2.95; H4 -0.35 1.63 3.45; H5 0.72 0.29 3.95; C6 -1.22 -1.59 2.30; H7 -2.03 -0.99 2.76; H8 -0.41 -1.73 3.04; H9 -1.63 -2.61 2.20; Ta10 2.71 -4.00 1.54; F11 1.94 -6.00 1.79; F12 4.16 -2.63 1.90; F13 0.96 -3.87 2.29; F14 4.26 -5.29 1.86; F15 1.85 -1.68 1.70; Ta(s) 0.17 0.29 -1.23; Al(s) 1.54 -1.78 -0.08; Al(s) -1.20 2.48 -0.01; Al(s) -1.27 -1.88 0.12; Ta(s) 2.84 -3.98 -1.16; Al(s) 4.35 -6.09 0.07; Al(s) 4.34 -1.86 0.08; Al(s) 1.45 -6.23 0.05"}}, "run_times": ["a search for a fragment's poses with the learned potential PET-MAD (93 atoms): 493 s on 16 vCPUs (Intel Xeon).", "a search for a step's saddles with the learned potential PET-MAD (99 atoms): 1,233 s on 16 vCPUs (AMD EPYC).", "rev-vdW-DF2 search for a saddle and its ends in our DFT code, with the learned potential PET-MAD choosing the steps (99 atoms): 532 s on 16 vCPUs (Intel Xeon).", "rev-vdW-DF2 relaxation of a slab in our DFT code (84 atoms): 35 s on 16 vCPUs (AMD EPYC).", "rev-vdW-DF2 single point on a slab in our DFT code, with a search for lower electronic states, 3 runs (84 to 99 atoms): 18 to 479 s each on 16 vCPUs (AMD EPYC, Intel Xeon).", "r²SCAN+rVV10 single point on a slab in our DFT code, with a search for lower electronic states, 2 runs (84 to 99 atoms): 126 to 178 s each on 16 vCPUs (AMD EPYC).", "optB88-vdW single point on a slab in our DFT code, with a search for lower electronic states, 2 runs (84 to 99 atoms): 29 to 60 s each on 16 vCPUs (AMD EPYC).", "RPBE single point on a slab in our DFT code, with a search for lower electronic states, 2 runs (84 to 99 atoms): 28 to 45 s each on 16 vCPUs (AMD EPYC).", "searches for saddles and their ends with a learned potential, and not DFT (99 atoms): 32 s on one shared H100.", "rev-vdW-DF2 force constants of an adsorbate by finite differences in our DFT code, 3 runs (99 atoms): 495 to 1,590 s each on 16 vCPUs (AMD EPYC, Intel Xeon)."]}